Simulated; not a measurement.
{"formula": "VN", "space_group": "Fm-3m", "property": "the elastic constants, and the bulk, shear and Young's moduli", "method": {"name": "small strains, starting from the crystal as relaxed in AM05", "program": "VASP 6.6.1", "run_in": "AM05", "as_run": ["VASP strained the relaxed crystal, in AM05."], "in_general": "The cell is strained slightly along each independent direction, its atoms are relaxed, and the elastic constants are read from the stresses, in the ground state's own method and magnetic order. The moduli are Hill's means for a dense polycrystal at 0 K. They say how a perfect crystal gives at first, and nothing of when it yields or breaks. Our DFT code, VASP or ABINIT gives the forces and stresses, and our own scripts fit the constants to them. Outside our DFT code they also relax the atoms, and they correct VASP's stress for its cutoff."}, "notes": ["VASP strained the relaxed crystal, in AM05."], "values": {"bulk_modulus_in_GPa": 347, "shear_modulus_in_GPa": 172, "Young's_modulus_in_GPa": 443}, "structure": {"cell": {"a": 4.067}, "sites": [["V", "4a", 0, 0, 0], ["N", "4b", 0.5, 0.5, 0.5]], "relaxed_in": "AM05", "starting_structure": "a measured one from the Crystallography Open Database"}, "notes_on_the_results": {"notes": ["Elastic constants in GPa (atoms relaxed under strains of about 2%): C₁₁ = 686, C₁₂ = 177, C₄₄ = 132.", "A polycrystal, by Hill's mean: bulk modulus 347 GPa, shear modulus 172 GPa, Young's modulus 443 GPa, Poisson's ratio 0.29."]}, "run_times": {"this_calculation": ["The learned potential PET-OMat, finite-difference Hessian to precondition DFT's relaxation, 2 runs (2 atoms): 1 s each on 4 vCPUs (AMD EPYC).", "VASP, AM05 relaxation in a fixed cell for the elastic constants, 2 runs (2 atoms, 28×28×28 k-mesh, 1 step): 1.8 min each on 16 vCPUs (AMD EPYC).", "Together these used 58 vCPU-minutes."]}}